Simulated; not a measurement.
{"formula": "La2BiNiO6", "space_group": "P2_1/c", "property": "lattice thermal conductivity", "of": {"temperature_K": 300}, "method": {"name": "the phonons' Boltzmann equation with three-phonon, four-phonon and isotope scattering but none by electrons or spins, and wave-like tunnelling between branches, on forces from r²SCAN+U", "program": "The DFT code, phono3py 4.13 and FourPhonon 1.3, with our own scripts for the force constants", "known_error": "Our test against measurement left out runs that failed such a check."}, "notes": ["The crystal is taken as perfectly ordered, and any mixing of its elements on one kind of site, as in a solid solution, would usually lower the conductivity, and greatly if their masses differ widely.", "The forces are those of the ferromagnetic state that was calculated, at 0 K. Heat that the spins carry is left out, and so is their scattering of phonons. That scattering would lower the lattice's part, above all where the spins are disordered. In r²SCAN+U the crystal has no gap, or one of under 0.1 eV. Heat that electrons carry, which is most of a good metal's, is left out, and so is their scattering of phonons. In our test, InAs, InSb and black phosphorus, whose calculated gaps are under 0.1 eV, came within 13% of their measured conductivities. Cu, TiC and θ-TaN came within 15% of the lattice's part in published calculations that have that scattering, but W was 4 times as high. Al was about 2 to 3.5 times as high as published even without it. TiN, HfN, TaC and NbC, which were checked for their high values, were 4 to 9 times as high as published lattice parts.", "The supercells' electrons are smeared by 0.2 eV, which weakens any anomaly that comes from the Fermi surface.", "Wavevectors q are in the reciprocal axes of the conventional cell.", "The vibrations are calculated without spin–orbit coupling, which can shift them with such heavy atoms.", "The remaining notes are on the crystal's structure and ground state.", "r²SCAN+U can choose the wrong magnetic order, or give one to a crystal that really has none."], "caution": "Some of these results are doubtful; see the notes after them.", "structure": {"cell": {"a": 5.712, "b": 5.952, "c": 9.93, "beta": 124.21}, "sites": [["La", "4e", 0.2681, 0.0572, 0.7509], ["Bi", "2a", 0, 0, 0], ["Ni", "2d", 0.5, 0, 0.5], ["O", "4e", 0.1491, 0.0422, 0.2607], ["O", "4e", 0.2635, 0.6916, 0.0576], ["O", "4e", 0.3724, 0.2067, 0.0591]], "relaxed_in": "r²SCAN+U (U = 2.4 eV on Ni)", "starting_structure": "a calculated one from the Alexandria database"}, "values": {"conductivity_W_per_m_K": null}, "ground_state": {"method": "r²SCAN+U", "program": "dft", "energy_above_hull_meV_per_atom": 100, "magnetic_order": "ferromagnetic"}, "notes_on_the_results": {"notes": ["The conductivity isn't settled, since the fitted force constants miss the cubic forces by 28.6%, where the limit is 25%. That is a failure of the fit, which in a magnet or a metal can come of the electrons changing their state as the atoms move.", "The solution itself came to 2.20 W/(m K), as a mean over directions. That and the figures below may be far off, and count as no values. The force constants were fitted to the forces in 70 randomly displaced supercells, without the long-range forces of Born charges, which need a gap.", "By direction, the solution came to 2.25 W/(m K) along a, 2.10 along b and 2.14 along c, and its principal values are 2.10, 2.13 and 2.38. The lowest lies along b.", "The heat capacity is 2.58 MJ/(m³ K). In displacements as large as classical thermal motion's, the cubic forces are 19% of the harmonic ones. The strongest bonds set that figure, which says little of a loosely held atom. Over all the modes, most of which carry little heat, the phonons' widths are on average 5.1% of their frequencies. Four-phonon collisions make 5% of the scattering of those that carry the heat.", "Half of the heat is carried by phonons below 47 cm⁻¹, and nine tenths below 189, in a spectrum that reaches 528. Half is carried by free paths of over 16 nm, in modes that hold 0.57% of the heat capacity. Half is carried by phonons that are faster than 2.2 km/s, and half by those that live longer than 5.9 ps. These medians follow whichever modes still carry the heat, so more scattering can raise them.", "By frequency, in steps of 50 cm⁻¹ from zero, the shares of the heat are 52, 27, 8, 3, 2, 2 and 2%, with 4% above 350. By branch, counted from the lowest at each wavevector, the first 6 carry 19, 21, 26, 3, 3 and 2%, and the other 54 together 25%.", "These are the 8 modes with the largest shares of the heat on this mesh of 315 wavevectors, each with its number of equivalent wavevectors, its frequency, speed and lifetime, and their joint share: branch 3 at q = (1/9, 0, −1/5), ×2, 39 cm⁻¹, 5.0 km/s, 18 ps, 4.3%; branch 3 at q = (1/9, 0, 0), ×2, 40 cm⁻¹, 5.0 km/s, 17 ps, 4.2%; branch 3 at q = (0, 1/7, 0), ×2, 40 cm⁻¹, 4.7 km/s, 15 ps, 3.8%; branch 3 at q = (0, 0, 1/5), ×2, 40 cm⁻¹, 4.6 km/s, 13 ps, 2.9%; branch 3 at q = (0, 1/7, 1/5), ×4, 58 cm⁻¹, 4.7 km/s, 7.2 ps, 2.8%; branch 3 at q = (1/9, 1/7, −1/5), ×4, 55 cm⁻¹, 4.6 km/s, 5.9 ps, 2.3%; branch 3 at q = (1/9, 1/7, 0), ×4, 59 cm⁻¹, 4.6 km/s, 5.9 ps, 2.3%; branch 2 at q = (1/9, 0, −1/5), ×2, 19 cm⁻¹, 2.5 km/s, 38 ps, 2.2%. The modes nearest Γ also stand for the longer waves that the mesh misses, so their shares, and those of the lowest frequencies, depend on the mesh.", "It would be 4% higher without four-phonon scattering, the same with one isotope of each element, and the same by relaxation times, which treat every collision as resisting the flow. Tunnelling between modes gives 26% of it, or 0.58 W/(m K), which is left out of the shares of the heat above. Our own correction for the longest sound waves, which phono3py's mesh samples poorly, gives 13% of the conductivity. In grains of 100 nm, whose walls scatter every phonon, it is 1.85 W/(m K), or 84% as much. That includes 0.58 W/(m K) of tunnelling, which was calculated again with the walls' scattering added to the modes' widths. Of the heat in those grains, tunnelling aside, half is carried below 57 cm⁻¹ and nine tenths below 242, and the lowest three branches carry 58%. With tunnelling, the conductivity within such a grain is 1.86 W/(m K) along a, 1.78 along b and 1.78 along c. Tunnelling isn't calculated again for the mean values without four-phonon scattering and with one isotope of each element, but is held at 0.58 W/(m K).", "By the fitted force constants, the lowest optical mode at Γ is 66 cm⁻¹, with 46% of its kinetic energy on La and 43% on Bi; and the lowest mode of the waves that double the cell, at q = (0, 0, 1/2), is 44 cm⁻¹, moving the atoms mostly along a, with 43% of its kinetic energy on La, 38% on Bi and 14% on O. A mode can be low because its atoms are heavy, so these shares needn't show which atom is held most loosely.", "At 300 K its phonons are strongly damped. Heat then also shifts their frequencies, which is left out, and can change the value by a third or more.", "A separate calculation of its harmonic spectrum, by frozen waves, found no imaginary mode at its own wavevectors.", "The remaining notes are on the crystal's structure and ground state.", "The crystal comes out as a metal with its U, which suits insulators: a U favours moments, and an order of charges or orbitals that would open a gap can be missed."]}, "run_times": {"this_property": ["Drawing of randomly displaced supercells: 2 s on 4 vCPUs (AMD EPYC).", "r²SCAN+U single point, 74 runs (spin-polarised): from 73 s (60 atoms, 30 k-points) to 9.4 min (100 atoms, 36 k-points) on 16 vCPUs, summing to 5.1 h.", "phono3py and FourPhonon, phonon Boltzmann transport with three-phonon scattering and randomly sampled four-phonon processes, after a fit of force constants to given forces (20 atoms, 315 three-phonon q-points): 5.7 min on 16 vCPUs (Intel Xeon).", "Together these used 83 vCPU-hours."]}}